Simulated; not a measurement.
{"material": "amorphous Ba₂P₂O₇ on 4H-SiC", "family": "amorphous insulators on GaN and silicon carbide", "design": {"channel": "4H-SiC", "host": "P", "guest": "Ba", "share": 0.5, "nitrogen": 0}, "what": "one periodic stack of amorphous Ba₂P₂O₇ and 4H-SiC(0001), with two interfaces", "formula": "Ba18C120H24O75P18Si120", "method": "Quenched from the melt with the learned potential PET-MAD, and partly relaxed in r²SCAN with the channel's inner planes held. The barriers use this stack's line-up, HSE06 edges for the channel, and dielectric-dependent PBE0 edges for the vibrating glass. The channel is two mirrored halves, whose backs are capped with hydrogen and face each other across a gap.", "check_against_measurements": {"summary": "Barriers for holes were compared with 18 photoemission values from three groups, mostly of simple oxides on GaN. A change of insulator within one group's values was 0.63 eV off, against 1.03 eV for predicting no change, but among the metal oxides alone it was hardly better than predicting no change. Barriers for electrons failed the same check (1.6 eV off, no better than no change), and oxynitrides, the interface's own dipole and the other properties are unchecked.", "properties": {"barrier for holes": {"bar": "missed, with an error in a change of 0.63 eV, where 0.5 was allowed and predicting no change gives 1.03", "least_change_taken_as_resolved": "0.65 eV"}}, "failed": {"barrier for electrons": "an error in a change of 1.63 eV, against a bar of 0.50 and 1.60 for predicting no change"}}, "known_limit": "Against 12 measured cases on GaN and SiC, ten of this method's conduction edges were within about 0.8 eV, as often high as low. MgO's was about 3 eV too low, and that of an oxide of Al and Ti 1.5 eV too high. So a change in the barrier for electrons between insulators was no better than predicting none.", "caveats": ["By our own rule, a cell is partly crystallised if its cations' strongest Bragg peak is over half a perfect crystal's. Glassy ones have 0.15 to 0.4 of it, and some lie between.", "The hybrid's gaps of these glasses can miss those of real films by about 2 eV either way. Silica's is 9.9 eV against a measured 8.9 (Afanas'ev and Stesmans, 2000), and MgO's barriers on GaN are 2.3 eV for holes and 0.1 for electrons, against a measured 1.2 and 2.8 (Supardan and colleagues, 2019)."], "quench_ps": 13.8, "partly_crystallised": false, "strongest_bragg_peak_of_the_cations": 0.197, "barriers_ev": {"electrons": 1.55, "holes": 3.126}, "r2scan_gap_at_one_k_point_ev": 2.368, "largest_force_left_ev_angstrom": 0.209, "structure_from_learned_potential": {"lattice_angstrom": [[9.228, 5.328, 0.0], [-9.228, 5.328, 0.0], [0.0, 0.0, 50.072]], "sites_fractional": [["Si", 0.0064, 0.5026, 0.5452], ["Si", 0.1651, 0.8357, 0.5497], ["Si", 0.9986, 0.0044, 0.5486], ["Si", 0.1677, 0.338, 0.5458], ["Si", 0.3342, 0.6698, 0.5457], ["Si", 0.3376, 0.1701, 0.5458], ["Si", 0.5027, 0.5015, 0.5451], ["Si", 0.6667, 0.8365, 0.5494], ["Si", 0.495, 0.0017, 0.5486], ["Si", 0.6659, 0.3328, 0.5455], ["Si", 0.8337, 0.6661, 0.5503], ["Si", 0.8308, 0.1726, 0.5487], ["C", 0.1686, 0.6712, 0.5341], ["C", 0.3302, 0.0014, 0.5348], ["C", 0.1683, 0.1699, 0.5359], ["C", 0.3357, 0.5026, 0.5341], ["C", 0.5002, 0.8359, 0.5355], ["C", 0.5017, 0.3357, 0.5329], ["C", 0.6687, 0.6693, 0.5356], ["C", 0.833, 0.0041, 0.536], ["C", 0.6634, 0.1666, 0.5345], ["C", 0.8361, 0.5007, 0.5357], ["C", 0.9976, 0.8357, 0.5365], ["C", 0.0011, 0.3343, 0.5339], ["Si", 0.1672, 0.6682, 0.4968], ["Si", 0.3326, 0.9999, 0.4973], ["Si", 0.1664, 0.1665, 0.4971], ["Si", 0.3339, 0.5006, 0.4964], ["Si", 0.5003, 0.8341, 0.4975], ["Si", 0.5004, 0.3333, 0.496], ["Si", 0.6677, 0.6679, 0.4976], ["Si", 0.833, 0.0003, 0.4979], ["Si", 0.6659, 0.1662, 0.4971], ["Si", 0.8339, 0.5004, 0.4972], ["Si", 0.9991, 0.8338, 0.4981], ["Si", 0.9996, 0.3329, 0.4966], ["C", 0.1667, 0.5, 0.4846], ["C", 0.3333, 0.8333, 0.4846], ["C", 0.1667, 1.0, 0.4846], ["C", 0.3333, 0.3333, 0.4846], ["C", 0.5, 0.6667, 0.4846], ["C", 0.5, 0.1667, 0.4846], ["C", 0.6667, 0.5, 0.4846], ["C", 0.8333, 0.8333, 0.4846], ["C", 0.6667, 1.0, 0.4846], ["C", 0.8333, 0.3333, 0.4846], ["C", 0.0, 0.6667, 0.4846], ["C", 0.0, 0.1667, 0.4846], ["Si", 0.1667, 0.5, 0.4467], ["Si", 0.3333, 0.8333, 0.4467], ["Si", 0.1667, 1.0, 0.4467], ["Si", 0.3333, 0.3333, 0.4467], ["Si", 0.5, 0.6667, 0.4467], ["Si", 0.5, 0.1667, 0.4467], ["Si", 0.6667, 0.5, 0.4467], ["Si", 0.8333, 0.8333, 0.4467], ["Si", 0.6667, 1.0, 0.4467], ["Si", 0.8333, 0.3333, 0.4467], ["Si", 0.0, 0.6667, 0.4467], ["Si", 0.0, 0.1667, 0.4467], ["C", 0.1667, 0.6667, 0.4341], ["C", 0.3333, 0.0, 0.4341], ["C", 0.1667, 0.1667, 0.4341], ["C", 0.3333, 0.5, 0.4341], ["C", 0.5, 0.8333, 0.4341], ["C", 0.5, 0.3333, 0.4341], ["C", 0.6667, 0.6667, 0.4341], ["C", 0.8333, 0.0, 0.4341], ["C", 0.6667, 0.1667, 0.4341], ["C", 0.8333, 0.5, 0.4341], ["C", 0.0, 0.8333, 0.4341], ["C", 0.0, 0.3333, 0.4341], ["Si", 0.1667, 0.6667, 0.3964], ["Si", 0.3333, 0.0, 0.3964], ["Si", 0.1667, 0.1667, 0.3964], ["Si", 0.3333, 0.5, 0.3964], ["Si", 0.5, 0.8333, 0.3964], ["Si", 0.5, 0.3333, 0.3964], ["Si", 0.6667, 0.6667, 0.3964], ["Si", 0.8333, 0.0, 0.3964], ["Si", 0.6667, 0.1667, 0.3964], ["Si", 0.8333, 0.5, 0.3964], ["Si", 0.0, 0.8333, 0.3964], ["Si", 0.0, 0.3333, 0.3964], ["C", 1.0, 0.5, 0.384], ["C", 0.1667, 0.8333, 0.384], ["C", 0.0, 0.0, 0.384], ["C", 0.1667, 0.3333, 0.384], ["C", 0.3333, 0.6667, 0.384], ["C", 0.3333, 0.1667, 0.384], ["C", 0.5, 0.5, 0.384], ["C", 0.6667, 0.8333, 0.384], ["C", 0.5, 1.0, 0.384], ["C", 0.6667, 0.3333, 0.384], ["C", 0.8333, 0.6667, 0.384], ["C", 0.8333, 0.1667, 0.384], ["Si", 1.0, 0.5, 0.3462], ["Si", 0.1667, 0.8333, 0.3462], ["Si", 0.0, 0.0, 0.3462], ["Si", 0.1667, 0.3333, 0.3462], ["Si", 0.3333, 0.6667, 0.3462], ["Si", 0.3333, 0.1667, 0.3462], ["Si", 0.5, 0.5, 0.3462], ["Si", 0.6667, 0.8333, 0.3462], ["Si", 0.5, 1.0, 0.3462], ["Si", 0.6667, 0.3333, 0.3462], ["Si", 0.8333, 0.6667, 0.3462], ["Si", 0.8333, 0.1667, 0.3462], ["C", 0.1667, 0.6667, 0.3336], ["C", 0.3333, 0.0, 0.3336], ["C", 0.1667, 0.1667, 0.3336], ["C", 0.3333, 0.5, 0.3336], ["C", 0.5, 0.8333, 0.3336], ["C", 0.5, 0.3333, 0.3336], ["C", 0.6667, 0.6667, 0.3336], ["C", 0.8333, 0.0, 0.3336], ["C", 0.6667, 0.1667, 0.3336], ["C", 0.8333, 0.5, 0.3336], ["C", 0.0, 0.8333, 0.3336], ["C", 0.0, 0.3333, 0.3336], ["H", 0.1667, 0.6667, 0.3122], ["H", 0.3333, 0.0, 0.3122], ["H", 0.1667, 0.1667, 0.3122], ["H", 0.3333, 0.5, 0.3122], ["H", 0.5, 0.8333, 0.3122], ["H", 0.5, 0.3333, 0.3122], ["H", 0.6667, 0.6667, 0.3122], ["H", 0.8333, 0.0, 0.3122], ["H", 0.6667, 0.1667, 0.3122], ["H", 0.8333, 0.5, 0.3122], ["H", 0.0, 0.8333, 0.3122], ["H", 0.0, 0.3333, 0.3122], ["Si", 0.0029, 0.5004, 0.9965], ["Si", 0.1662, 0.8356, 0.0019], ["Si", 0.9982, 0.0, 0.0023], ["Si", 0.167, 0.3365, 0.0014], ["Si", 0.3371, 0.6748, 0.9966], ["Si", 0.3338, 0.1707, 0.0019], ["Si", 0.4967, 0.4981, 0.0019], ["Si", 0.6684, 0.8289, 0.9985], ["Si", 0.5005, 0.006, 0.9977], ["Si", 0.6676, 0.3382, 0.9969], ["Si", 0.8376, 0.6682, 0.0021], ["Si", 0.8288, 0.1629, 0.9974], ["C", 0.1678, 0.6686, 0.0114], ["C", 0.3328, 0.0028, 0.0123], ["C", 0.1656, 0.1683, 0.0131], ["C", 0.3328, 0.5043, 0.0125], ["C", 0.5036, 0.8378, 0.011], ["C", 0.5004, 0.3342, 0.0131], ["C", 0.6664, 0.6628, 0.0125], ["C", 0.8317, 0.9987, 0.0122], ["C", 0.667, 0.1708, 0.0111], ["C", 0.8364, 0.5007, 0.0114], ["C", 0.0007, 0.8355, 0.0145], ["C", 0.9985, 0.3323, 0.0111], ["Si", 0.1669, 0.6665, 0.0495], ["Si", 0.3339, 0.0005, 0.0503], ["Si", 0.1663, 0.1671, 0.0509], ["Si", 0.333, 0.5015, 0.0503], ["Si", 0.5008, 0.8345, 0.0491], ["Si", 0.5008, 0.3334, 0.0505], ["Si", 0.6663, 0.6659, 0.0505], ["Si", 0.8322, 1.0, 0.05], ["Si", 0.667, 0.1675, 0.0491], ["Si", 0.834, 0.4993, 0.0495], ["Si", 0.0, 0.8333, 0.0514], ["Si", 0.9991, 0.3332, 0.0495], ["C", 0.1667, 0.5, 0.0627], ["C", 0.3333, 0.8333, 0.0627], ["C", 0.1667, 1.0, 0.0627], ["C", 0.3333, 0.3333, 0.0627], ["C", 0.5, 0.6667, 0.0627], ["C", 0.5, 0.1667, 0.0627], ["C", 0.6667, 0.5, 0.0627], ["C", 0.8333, 0.8333, 0.0627], ["C", 0.6667, 1.0, 0.0627], ["C", 0.8333, 0.3333, 0.0627], ["C", 0.0, 0.6667, 0.0627], ["C", 0.0, 0.1667, 0.0627], ["Si", 0.1667, 0.5, 0.1006], ["Si", 0.3333, 0.8333, 0.1006], ["Si", 0.1667, 1.0, 0.1006], ["Si", 0.3333, 0.3333, 0.1006], ["Si", 0.5, 0.6667, 0.1006], ["Si", 0.5, 0.1667, 0.1006], ["Si", 0.6667, 0.5, 0.1006], ["Si", 0.8333, 0.8333, 0.1006], ["Si", 0.6667, 1.0, 0.1006], ["Si", 0.8333, 0.3333, 0.1006], ["Si", 0.0, 0.6667, 0.1006], ["Si", 0.0, 0.1667, 0.1006], ["C", 0.1667, 0.6667, 0.1132], ["C", 0.3333, 0.0, 0.1132], ["C", 0.1667, 0.1667, 0.1132], ["C", 0.3333, 0.5, 0.1132], ["C", 0.5, 0.8333, 0.1132], ["C", 0.5, 0.3333, 0.1132], ["C", 0.6667, 0.6667, 0.1132], ["C", 0.8333, 0.0, 0.1132], ["C", 0.6667, 0.1667, 0.1132], ["C", 0.8333, 0.5, 0.1132], ["C", 0.0, 0.8333, 0.1132], ["C", 0.0, 0.3333, 0.1132], ["Si", 0.1667, 0.6667, 0.1509], ["Si", 0.3333, 0.0, 0.1509], ["Si", 0.1667, 0.1667, 0.1509], ["Si", 0.3333, 0.5, 0.1509], ["Si", 0.5, 0.8333, 0.1509], ["Si", 0.5, 0.3333, 0.1509], ["Si", 0.6667, 0.6667, 0.1509], ["Si", 0.8333, 0.0, 0.1509], ["Si", 0.6667, 0.1667, 0.1509], ["Si", 0.8333, 0.5, 0.1509], ["Si", 0.0, 0.8333, 0.1509], ["Si", 0.0, 0.3333, 0.1509], ["C", 1.0, 0.5, 0.1633], ["C", 0.1667, 0.8333, 0.1633], ["C", 0.0, 0.0, 0.1633], ["C", 0.1667, 0.3333, 0.1633], ["C", 0.3333, 0.6667, 0.1633], ["C", 0.3333, 0.1667, 0.1633], ["C", 0.5, 0.5, 0.1633], ["C", 0.6667, 0.8333, 0.1633], ["C", 0.5, 1.0, 0.1633], ["C", 0.6667, 0.3333, 0.1633], ["C", 0.8333, 0.6667, 0.1633], ["C", 0.8333, 0.1667, 0.1633], ["Si", 1.0, 0.5, 0.2011], ["Si", 0.1667, 0.8333, 0.2011], ["Si", 0.0, 0.0, 0.2011], ["Si", 0.1667, 0.3333, 0.2011], ["Si", 0.3333, 0.6667, 0.2011], ["Si", 0.3333, 0.1667, 0.2011], ["Si", 0.5, 0.5, 0.2011], ["Si", 0.6667, 0.8333, 0.2011], ["Si", 0.5, 1.0, 0.2011], ["Si", 0.6667, 0.3333, 0.2011], ["Si", 0.8333, 0.6667, 0.2011], ["Si", 0.8333, 0.1667, 0.2011], ["C", 0.1667, 0.6667, 0.2137], ["C", 0.3333, 0.0, 0.2137], ["C", 0.1667, 0.1667, 0.2137], ["C", 0.3333, 0.5, 0.2137], ["C", 0.5, 0.8333, 0.2137], ["C", 0.5, 0.3333, 0.2137], ["C", 0.6667, 0.6667, 0.2137], ["C", 0.8333, 0.0, 0.2137], ["C", 0.6667, 0.1667, 0.2137], ["C", 0.8333, 0.5, 0.2137], ["C", 0.0, 0.8333, 0.2137], ["C", 0.0, 0.3333, 0.2137], ["H", 0.1667, 0.6667, 0.2351], ["H", 0.3333, 0.0, 0.2351], ["H", 0.1667, 0.1667, 0.2351], ["H", 0.3333, 0.5, 0.2351], ["H", 0.5, 0.8333, 0.2351], ["H", 0.5, 0.3333, 0.2351], ["H", 0.6667, 0.6667, 0.2351], ["H", 0.8333, 0.0, 0.2351], ["H", 0.6667, 0.1667, 0.2351], ["H", 0.8333, 0.5, 0.2351], ["H", 0.0, 0.8333, 0.2351], ["H", 0.0, 0.3333, 0.2351], ["O", 0.9464, 0.8709, 0.7647], ["O", 0.1714, 0.2509, 0.7237], ["Ba", 0.9774, 0.9942, 0.7073], ["Ba", 0.2257, 0.9071, 0.6286], ["O", 0.8429, 0.0228, 0.8974], ["Ba", 0.416, 0.2815, 0.7468], ["O", 0.3407, 0.6825, 0.9648], ["P", 0.5766, 0.7042, 0.73], ["O", 0.8403, 0.2455, 0.6481], ["O", 0.7097, 0.1585, 0.785], ["O", 0.2056, 0.6705, 0.7537], ["P", 0.3574, 0.0703, 0.6912], ["O", 0.8638, 0.4877, 0.6937], ["O", 0.0408, 0.5056, 0.5786], ["O", 0.6973, 0.3283, 0.7509], ["O", 0.4425, 0.9888, 0.8479], ["O", 0.6636, 0.8358, 0.5815], ["O", 0.518, 0.356, 0.6203], ["O", 0.8241, 0.6453, 0.582], ["P", 0.6953, 0.3076, 0.7815], ["O", 0.0605, 0.6686, 0.6622], ["O", 0.6032, 0.9613, 0.8816], ["O", 0.7549, 0.2772, 0.8973], ["O", 0.5813, 0.7594, 0.7027], ["O", 0.8223, 0.1456, 0.9655], ["Ba", 0.7052, 0.6992, 0.6194], ["O", 0.4669, 0.4735, 0.968], ["Ba", 0.2814, 0.7366, 0.7001], ["Ba", 0.9863, 0.3645, 0.8356], ["P", 0.7623, 0.9812, 0.8712], ["O", 0.1914, 0.3321, 0.967], ["O", 0.3292, 0.1972, 0.9682], ["O", 0.499, 0.4742, 0.5789], ["Ba", 0.1712, 0.684, 0.9269], ["O", 0.0119, 0.4967, 0.9647], ["O", 0.0638, 0.2432, 0.6669], ["O", 0.1631, 0.8303, 0.5812], ["P", 0.1771, 0.5046, 0.5912], ["P", 0.9203, 0.6315, 0.6786], ["O", 0.2008, 0.5043, 0.8838], ["O", 0.4748, 0.2321, 0.6956], ["O", 0.8271, 0.1965, 0.5799], ["P", 0.8012, 0.8461, 0.773], ["O", 0.4543, 0.6562, 0.904], ["Ba", 0.5564, 0.8633, 0.8174], ["Ba", 0.6817, 0.624, 0.927], ["O", 0.8337, 0.456, 0.8579], ["O", 0.8039, 0.9887, 0.7851], ["Ba", 0.9678, 0.2897, 0.9272], ["P", 0.3082, 0.6218, 0.7633], ["Ba", 0.3321, 0.3366, 0.6628], ["P", 0.442, 0.9137, 0.8729], ["P", 0.1804, 0.3982, 0.7228], ["O", 0.9713, 0.9002, 0.6244], ["P", 0.9196, 0.161, 0.6534], ["P", 0.0358, 0.0499, 0.6124], ["Ba", 0.652, 0.0265, 0.6132], ["O", 0.0456, 0.4091, 0.7219], ["P", 0.7915, 0.4298, 0.8879], ["O", 0.3425, 0.3326, 0.9269], ["Ba", 0.6539, 0.5416, 0.8388], ["O", 0.0053, 0.9813, 0.9686], ["O", 0.834, 0.1305, 0.7433], ["O", 0.7193, 0.8295, 0.745], ["O", 0.7206, 0.8339, 0.8591], ["O", 0.3036, 0.9966, 0.7184], ["O", 0.368, 0.2023, 0.5792], ["O", 0.6791, 0.8039, 0.9672], ["O", 0.0072, 0.0343, 0.5815], ["O", 0.6393, 0.3364, 0.5792], ["O", 0.1912, 0.1474, 0.6196], ["Ba", 0.5093, 0.1948, 0.926], ["O", 0.7092, 0.7295, 0.7926], ["O", 0.9977, 0.8355, 0.9275], ["O", 0.347, 0.6356, 0.7921], ["O", 0.314, 0.6398, 0.5793], ["O", 0.4844, 0.0167, 0.966], ["O", 0.2313, 0.0649, 0.6747], ["O", 0.981, 0.2592, 0.7863], ["O", 0.8165, 0.0186, 0.667], ["O", 0.5677, 0.5621, 0.7357], ["O", 0.1681, 0.5073, 0.6205], ["O", 0.4238, 0.5454, 0.8569], ["O", 0.4534, 0.723, 0.7459], ["O", 0.1437, 0.8469, 0.9681], ["Ba", 0.7363, 0.2219, 0.703], ["P", 0.8467, 0.1479, 0.7729], ["O", 0.6562, 0.3547, 0.9654], ["O", 0.8278, 0.4328, 0.7945], ["O", 0.1747, 0.3673, 0.5793], ["O", 0.651, 0.4419, 0.8901], ["O", 0.4835, 0.0037, 0.5801], ["P", 0.3634, 0.5986, 0.8788], ["Ba", 0.8842, 0.4733, 0.6222], ["Ba", 0.9308, 0.5966, 0.7466], ["O", 0.5514, 0.2757, 0.793], ["O", 0.8715, 0.7029, 0.9688], ["O", 0.3729, 0.7471, 0.8642], ["O", 0.2929, 0.4948, 0.702], ["O", 0.26, 0.4639, 0.7526], ["Ba", 0.5915, 0.9102, 0.9356], ["O", 0.9587, 0.7483, 0.7001], ["O", 0.9422, 0.1204, 0.6226], ["O", 0.814, 0.0966, 0.8494], ["P", 0.0043, 0.8453, 0.9569], ["P", 0.5028, 0.3387, 0.5908], ["P", 0.3313, 0.3356, 0.9562], ["O", 0.9115, 0.543, 0.9056], ["O", 0.4225, 0.9924, 0.6745], ["O", 0.8067, 0.6156, 0.6577], ["O", 0.3736, 0.9275, 0.8984]]}, "structure_after_r2scan": {"lattice_angstrom": [[9.228, 5.328, 0.0], [-9.228, 5.328, 0.0], [0.0, 0.0, 50.072]], "sites_fractional": [["Si", 0.0061, 0.5016, 0.5453], ["Si", 0.1647, 0.8341, 0.549], ["Si", 0.9992, 0.0022, 0.5482], ["Si", 0.1672, 0.3365, 0.5457], ["Si", 0.3342, 0.6686, 0.5457], ["Si", 0.337, 0.1689, 0.5457], ["Si", 0.5024, 0.5006, 0.5451], ["Si", 0.6668, 0.8345, 0.5495], ["Si", 0.4939, 1.0, 0.5486], ["Si", 0.6655, 0.3316, 0.5456], ["Si", 0.8336, 0.6647, 0.5503], ["Si", 0.8305, 0.1718, 0.5491], ["C", 0.1686, 0.6697, 0.5341], ["C", 0.3301, 0.0005, 0.5347], ["C", 0.1679, 0.1687, 0.5358], ["C", 0.3356, 0.5013, 0.5341], ["C", 0.5005, 0.8348, 0.5356], ["C", 0.5014, 0.3349, 0.533], ["C", 0.6686, 0.668, 0.5357], ["C", 0.8333, 0.0032, 0.5364], ["C", 0.6631, 0.1654, 0.5347], ["C", 0.8358, 0.4994, 0.5358], ["C", 0.9974, 0.8341, 0.5362], ["C", 0.0004, 0.3331, 0.5341], ["Si", 0.1672, 0.6679, 0.4967], ["Si", 0.3326, 0.9998, 0.4972], ["Si", 0.1664, 0.1665, 0.4971], ["Si", 0.3339, 0.5005, 0.4964], ["Si", 0.5003, 0.8338, 0.4975], ["Si", 0.5004, 0.3332, 0.496], ["Si", 0.6677, 0.6677, 0.4976], ["Si", 0.8329, 0.0002, 0.498], ["Si", 0.6658, 0.166, 0.4972], ["Si", 0.834, 0.5001, 0.4973], ["Si", 0.9989, 0.8334, 0.498], ["Si", 0.9994, 0.3326, 0.4967], ["C", 0.1667, 0.5, 0.4846], ["C", 0.3333, 0.8333, 0.4846], ["C", 0.1667, 1.0, 0.4846], ["C", 0.3333, 0.3333, 0.4846], ["C", 0.5, 0.6667, 0.4846], ["C", 0.5, 0.1667, 0.4846], ["C", 0.6667, 0.5, 0.4846], ["C", 0.8333, 0.8333, 0.4846], ["C", 0.6667, 1.0, 0.4846], ["C", 0.8333, 0.3333, 0.4846], ["C", 0.0, 0.6667, 0.4846], ["C", 0.0, 0.1667, 0.4846], ["Si", 0.1667, 0.5, 0.4467], ["Si", 0.3333, 0.8333, 0.4467], ["Si", 0.1667, 1.0, 0.4467], ["Si", 0.3333, 0.3333, 0.4467], ["Si", 0.5, 0.6667, 0.4467], ["Si", 0.5, 0.1667, 0.4467], ["Si", 0.6667, 0.5, 0.4467], ["Si", 0.8333, 0.8333, 0.4467], ["Si", 0.6667, 1.0, 0.4467], ["Si", 0.8333, 0.3333, 0.4467], ["Si", 0.0, 0.6667, 0.4467], ["Si", 0.0, 0.1667, 0.4467], ["C", 0.1667, 0.6667, 0.4341], ["C", 0.3333, 0.0, 0.4341], ["C", 0.1667, 0.1667, 0.4341], ["C", 0.3333, 0.5, 0.4341], ["C", 0.5, 0.8333, 0.4341], ["C", 0.5, 0.3333, 0.4341], ["C", 0.6667, 0.6667, 0.4341], ["C", 0.8333, 0.0, 0.4341], ["C", 0.6667, 0.1667, 0.4341], ["C", 0.8333, 0.5, 0.4341], ["C", 0.0, 0.8333, 0.4341], ["C", 0.0, 0.3333, 0.4341], ["Si", 0.1667, 0.6667, 0.3964], ["Si", 0.3333, 0.0, 0.3964], ["Si", 0.1667, 0.1667, 0.3964], ["Si", 0.3333, 0.5, 0.3964], ["Si", 0.5, 0.8333, 0.3964], ["Si", 0.5, 0.3333, 0.3964], ["Si", 0.6667, 0.6667, 0.3964], ["Si", 0.8333, 0.0, 0.3964], ["Si", 0.6667, 0.1667, 0.3964], ["Si", 0.8333, 0.5, 0.3964], ["Si", 0.0, 0.8333, 0.3964], ["Si", 0.0, 0.3333, 0.3964], ["C", 1.0, 0.5, 0.384], ["C", 0.1667, 0.8333, 0.384], ["C", 0.0, 0.0, 0.384], ["C", 0.1667, 0.3333, 0.384], ["C", 0.3333, 0.6667, 0.384], ["C", 0.3333, 0.1667, 0.384], ["C", 0.5, 0.5, 0.384], ["C", 0.6667, 0.8333, 0.384], ["C", 0.5, 1.0, 0.384], ["C", 0.6667, 0.3333, 0.384], ["C", 0.8333, 0.6667, 0.384], ["C", 0.8333, 0.1667, 0.384], ["Si", 1.0, 0.5, 0.3462], ["Si", 0.1667, 0.8333, 0.3462], ["Si", 0.0, 0.0, 0.3462], ["Si", 0.1667, 0.3333, 0.3462], ["Si", 0.3333, 0.6667, 0.3462], ["Si", 0.3333, 0.1667, 0.3462], ["Si", 0.5, 0.5, 0.3462], ["Si", 0.6667, 0.8333, 0.3462], ["Si", 0.5, 1.0, 0.3462], ["Si", 0.6667, 0.3333, 0.3462], ["Si", 0.8333, 0.6667, 0.3462], ["Si", 0.8333, 0.1667, 0.3462], ["C", 0.1667, 0.6667, 0.3336], ["C", 0.3333, 0.0, 0.3336], ["C", 0.1667, 0.1667, 0.3336], ["C", 0.3333, 0.5, 0.3336], ["C", 0.5, 0.8333, 0.3336], ["C", 0.5, 0.3333, 0.3336], ["C", 0.6667, 0.6667, 0.3336], ["C", 0.8333, 0.0, 0.3336], ["C", 0.6667, 0.1667, 0.3336], ["C", 0.8333, 0.5, 0.3336], ["C", 0.0, 0.8333, 0.3336], ["C", 0.0, 0.3333, 0.3336], ["H", 0.1667, 0.6667, 0.3122], ["H", 0.3333, 0.0, 0.3122], ["H", 0.1667, 0.1667, 0.3122], ["H", 0.3333, 0.5, 0.3122], ["H", 0.5, 0.8333, 0.3122], ["H", 0.5, 0.3333, 0.3122], ["H", 0.6667, 0.6667, 0.3122], ["H", 0.8333, 0.0, 0.3122], ["H", 0.6667, 0.1667, 0.3122], ["H", 0.8333, 0.5, 0.3122], ["H", 0.0, 0.8333, 0.3122], ["H", 0.0, 0.3333, 0.3122], ["Si", 0.0021, 0.4989, 0.997], ["Si", 0.166, 0.8338, 0.0021], ["Si", 0.9976, 0.998, 0.0023], ["Si", 0.1664, 0.3344, 0.0018], ["Si", 0.336, 0.6718, 0.9972], ["Si", 0.3333, 0.1684, 0.0024], ["Si", 0.4954, 0.4962, 0.0025], ["Si", 0.6672, 0.8273, 0.9986], ["Si", 0.501, 0.0027, 0.9975], ["Si", 0.6665, 0.337, 0.997], ["Si", 0.8372, 0.6668, 0.0027], ["Si", 0.8297, 0.1621, 0.9975], ["C", 0.1672, 0.6672, 0.0116], ["C", 0.3333, 0.001, 0.0121], ["C", 0.1648, 0.1661, 0.0132], ["C", 0.3318, 0.5022, 0.0128], ["C", 0.5029, 0.8356, 0.0111], ["C", 0.4998, 0.3326, 0.0134], ["C", 0.6658, 0.6615, 0.0126], ["C", 0.8315, 0.9973, 0.0122], ["C", 0.6668, 0.1693, 0.0108], ["C", 0.8354, 0.4991, 0.0116], ["C", 0.0008, 0.8344, 0.0146], ["C", 0.9984, 0.331, 0.0112], ["Si", 0.1668, 0.6663, 0.0496], ["Si", 0.3341, 0.0002, 0.0503], ["Si", 0.1659, 0.1666, 0.0509], ["Si", 0.3328, 0.5012, 0.0504], ["Si", 0.5008, 0.8343, 0.0491], ["Si", 0.5008, 0.3331, 0.0506], ["Si", 0.6661, 0.6655, 0.0505], ["Si", 0.8322, 0.9997, 0.0499], ["Si", 0.6669, 0.1672, 0.049], ["Si", 0.8337, 0.4989, 0.0496], ["Si", 0.0, 0.8332, 0.0515], ["Si", 0.9992, 0.3329, 0.0495], ["C", 0.1667, 0.5, 0.0627], ["C", 0.3333, 0.8333, 0.0627], ["C", 0.1667, 1.0, 0.0627], ["C", 0.3333, 0.3333, 0.0627], ["C", 0.5, 0.6667, 0.0627], ["C", 0.5, 0.1667, 0.0627], ["C", 0.6667, 0.5, 0.0627], ["C", 0.8333, 0.8333, 0.0627], ["C", 0.6667, 1.0, 0.0627], ["C", 0.8333, 0.3333, 0.0627], ["C", 0.0, 0.6667, 0.0627], ["C", 0.0, 0.1667, 0.0627], ["Si", 0.1667, 0.5, 0.1006], ["Si", 0.3333, 0.8333, 0.1006], ["Si", 0.1667, 1.0, 0.1006], ["Si", 0.3333, 0.3333, 0.1006], ["Si", 0.5, 0.6667, 0.1006], ["Si", 0.5, 0.1667, 0.1006], ["Si", 0.6667, 0.5, 0.1006], ["Si", 0.8333, 0.8333, 0.1006], ["Si", 0.6667, 1.0, 0.1006], ["Si", 0.8333, 0.3333, 0.1006], ["Si", 0.0, 0.6667, 0.1006], ["Si", 0.0, 0.1667, 0.1006], ["C", 0.1667, 0.6667, 0.1132], ["C", 0.3333, 0.0, 0.1132], ["C", 0.1667, 0.1667, 0.1132], ["C", 0.3333, 0.5, 0.1132], ["C", 0.5, 0.8333, 0.1132], ["C", 0.5, 0.3333, 0.1132], ["C", 0.6667, 0.6667, 0.1132], ["C", 0.8333, 0.0, 0.1132], ["C", 0.6667, 0.1667, 0.1132], ["C", 0.8333, 0.5, 0.1132], ["C", 0.0, 0.8333, 0.1132], ["C", 0.0, 0.3333, 0.1132], ["Si", 0.1667, 0.6667, 0.1509], ["Si", 0.3333, 0.0, 0.1509], ["Si", 0.1667, 0.1667, 0.1509], ["Si", 0.3333, 0.5, 0.1509], ["Si", 0.5, 0.8333, 0.1509], ["Si", 0.5, 0.3333, 0.1509], ["Si", 0.6667, 0.6667, 0.1509], ["Si", 0.8333, 0.0, 0.1509], ["Si", 0.6667, 0.1667, 0.1509], ["Si", 0.8333, 0.5, 0.1509], ["Si", 0.0, 0.8333, 0.1509], ["Si", 0.0, 0.3333, 0.1509], ["C", 1.0, 0.5, 0.1633], ["C", 0.1667, 0.8333, 0.1633], ["C", 0.0, 0.0, 0.1633], ["C", 0.1667, 0.3333, 0.1633], ["C", 0.3333, 0.6667, 0.1633], ["C", 0.3333, 0.1667, 0.1633], ["C", 0.5, 0.5, 0.1633], ["C", 0.6667, 0.8333, 0.1633], ["C", 0.5, 1.0, 0.1633], ["C", 0.6667, 0.3333, 0.1633], ["C", 0.8333, 0.6667, 0.1633], ["C", 0.8333, 0.1667, 0.1633], ["Si", 1.0, 0.5, 0.2011], ["Si", 0.1667, 0.8333, 0.2011], ["Si", 0.0, 0.0, 0.2011], ["Si", 0.1667, 0.3333, 0.2011], ["Si", 0.3333, 0.6667, 0.2011], ["Si", 0.3333, 0.1667, 0.2011], ["Si", 0.5, 0.5, 0.2011], ["Si", 0.6667, 0.8333, 0.2011], ["Si", 0.5, 1.0, 0.2011], ["Si", 0.6667, 0.3333, 0.2011], ["Si", 0.8333, 0.6667, 0.2011], ["Si", 0.8333, 0.1667, 0.2011], ["C", 0.1667, 0.6667, 0.2137], ["C", 0.3333, 0.0, 0.2137], ["C", 0.1667, 0.1667, 0.2137], ["C", 0.3333, 0.5, 0.2137], ["C", 0.5, 0.8333, 0.2137], ["C", 0.5, 0.3333, 0.2137], ["C", 0.6667, 0.6667, 0.2137], ["C", 0.8333, 0.0, 0.2137], ["C", 0.6667, 0.1667, 0.2137], ["C", 0.8333, 0.5, 0.2137], ["C", 0.0, 0.8333, 0.2137], ["C", 0.0, 0.3333, 0.2137], ["H", 0.1667, 0.6667, 0.2351], ["H", 0.3333, 0.0, 0.2351], ["H", 0.1667, 0.1667, 0.2351], ["H", 0.3333, 0.5, 0.2351], ["H", 0.5, 0.8333, 0.2351], ["H", 0.5, 0.3333, 0.2351], ["H", 0.6667, 0.6667, 0.2351], ["H", 0.8333, 0.0, 0.2351], ["H", 0.6667, 0.1667, 0.2351], ["H", 0.8333, 0.5, 0.2351], ["H", 0.0, 0.8333, 0.2351], ["H", 0.0, 0.3333, 0.2351], ["O", 0.9203, 0.7911, 0.7674], ["O", 0.1539, 0.2093, 0.7238], ["Ba", 0.9583, 0.9544, 0.7029], ["Ba", 0.2266, 0.8907, 0.6264], ["O", 0.8563, 0.0027, 0.8895], ["Ba", 0.397, 0.2229, 0.7456], ["O", 0.3386, 0.6752, 0.9655], ["P", 0.5516, 0.646, 0.729], ["O", 0.8389, 0.2251, 0.6485], ["O", 0.6932, 0.0924, 0.7788], ["O", 0.2031, 0.6405, 0.7486], ["P", 0.3679, 0.0511, 0.6882], ["O", 0.8687, 0.4622, 0.691], ["O", 0.0416, 0.504, 0.5788], ["O", 0.6843, 0.2762, 0.7472], ["O", 0.4332, 0.9509, 0.847], ["O", 0.6632, 0.8312, 0.5817], ["O", 0.5153, 0.3518, 0.6204], ["O", 0.8244, 0.6425, 0.5821], ["P", 0.6801, 0.2419, 0.7773], ["O", 0.066, 0.65, 0.6606], ["O", 0.6072, 0.9348, 0.8792], ["O", 0.7406, 0.2411, 0.8999], ["O", 0.5485, 0.7112, 0.7029], ["O", 0.8278, 0.1467, 0.9656], ["Ba", 0.706, 0.6922, 0.6194], ["O", 0.4634, 0.4689, 0.9687], ["Ba", 0.2856, 0.7161, 0.6969], ["Ba", 0.9587, 0.3136, 0.8301], ["P", 0.7568, 0.9494, 0.8659], ["O", 0.1904, 0.3279, 0.9673], ["O", 0.3281, 0.1936, 0.9686], ["O", 0.4991, 0.473, 0.5791], ["Ba", 0.1785, 0.6815, 0.9287], ["O", 0.0101, 0.4953, 0.9652], ["O", 0.0397, 0.1899, 0.669], ["O", 0.1601, 0.826, 0.5805], ["P", 0.1779, 0.5024, 0.5911], ["P", 0.9281, 0.6114, 0.6776], ["O", 0.2166, 0.4941, 0.8933], ["O", 0.4779, 0.2145, 0.6921], ["O", 0.8256, 0.1952, 0.5805], ["P", 0.7738, 0.7718, 0.772], ["O", 0.4825, 0.6547, 0.9058], ["Ba", 0.5346, 0.8253, 0.8149], ["Ba", 0.6745, 0.5972, 0.931], ["O", 0.8188, 0.4059, 0.8582], ["O", 0.7777, 0.9188, 0.7814], ["Ba", 0.9822, 0.2969, 0.9278], ["P", 0.2899, 0.5826, 0.7623], ["Ba", 0.3191, 0.3107, 0.6638], ["P", 0.4435, 0.8856, 0.8726], ["P", 0.1507, 0.3509, 0.7239], ["O", 0.9739, 0.8904, 0.6245], ["P", 0.9053, 0.1282, 0.6522], ["P", 0.038, 0.0387, 0.612], ["Ba", 0.6455, 0.0144, 0.6122], ["O", 0.0078, 0.3459, 0.7256], ["P", 0.7917, 0.3945, 0.8889], ["O", 0.3435, 0.329, 0.9273], ["Ba", 0.651, 0.5285, 0.8448], ["O", 0.0046, 0.9772, 0.9684], ["O", 0.8163, 0.0548, 0.7384], ["O", 0.708, 0.7524, 0.7421], ["O", 0.7086, 0.7979, 0.8548], ["O", 0.3344, 0.9777, 0.7158], ["O", 0.3664, 0.201, 0.5793], ["O", 0.677, 0.8021, 0.9672], ["O", 0.0109, 0.026, 0.5814], ["O", 0.6377, 0.3337, 0.5795], ["O", 0.1916, 0.1371, 0.6202], ["Ba", 0.4987, 0.1789, 0.9273], ["O", 0.6702, 0.6608, 0.7912], ["O", 0.9954, 0.8266, 0.9276], ["O", 0.304, 0.5959, 0.7918], ["O", 0.3142, 0.6386, 0.5795], ["O", 0.488, 0.0088, 0.9655], ["O", 0.2297, 0.0362, 0.675], ["O", 0.963, 0.1853, 0.7816], ["O", 0.7899, 0.9794, 0.662], ["O", 0.5255, 0.4953, 0.7311], ["O", 0.1702, 0.5044, 0.6205], ["O", 0.4146, 0.5064, 0.8624], ["O", 0.4511, 0.6747, 0.7497], ["O", 0.1436, 0.8444, 0.9682], ["Ba", 0.732, 0.1908, 0.7005], ["P", 0.8291, 0.077, 0.7679], ["O", 0.6535, 0.3546, 0.9654], ["O", 0.8126, 0.3616, 0.7911], ["O", 0.1749, 0.3653, 0.5793], ["O", 0.665, 0.428, 0.8929], ["O", 0.4789, 0.9996, 0.5802], ["P", 0.372, 0.5791, 0.8837], ["Ba", 0.8748, 0.4505, 0.6209], ["Ba", 0.9222, 0.5469, 0.7445], ["O", 0.5346, 0.1997, 0.7888], ["O", 0.8722, 0.7003, 0.9693], ["O", 0.3733, 0.7164, 0.8661], ["O", 0.2513, 0.4538, 0.7025], ["O", 0.2364, 0.4221, 0.753], ["Ba", 0.6218, 0.9271, 0.934], ["O", 0.9719, 0.7214, 0.7007], ["O", 0.9427, 0.1087, 0.6216], ["O", 0.7903, 0.0525, 0.8423], ["P", 0.0036, 0.8409, 0.9569], ["P", 0.5011, 0.3365, 0.5908], ["P", 0.3299, 0.3313, 0.9567], ["O", 0.9274, 0.5025, 0.9041], ["O", 0.4319, 0.9789, 0.6697], ["O", 0.8153, 0.6084, 0.658], ["O", 0.3864, 0.9111, 0.8984]]}, "definitions": "The barrier for holes is the channel's valence edge less the insulator's, and that for electrons is the insulator's conduction edge less the channel's. By our own rule, the glass's valence edge passes over one filled level for every 20 anions, which in oxides usually puts it 0.2 to 0.7 eV under the highest, and with nitrogen can put it further. Its conduction edge passes over up to as many empty levels that are spread over fewer than ten atoms.", "run_times": ["r²SCAN and HSE06 on the channel's crystal (8 atoms): 8 s on 16 vCPUs (Intel Xeon).", "melt, quench and vibrations of the glass with PET-MAD, 6 runs (99 atoms): 2,011 to 3,198 s each on 4 vCPUs (AMD EPYC).", "r²SCAN relaxation of the glass in the DFT code, 6 runs (99 atoms): 375 to 637 s each on 16 vCPUs (AMD EPYC, Intel Xeon).", "levels of the glass in the DFT code, once with HSE06 and twice with dielectric-dependent PBE0, 6 runs (99 atoms): 224 to 666 s each on 16 vCPUs (AMD EPYC, Intel Xeon).", "melt and quench of the insulator on the channel with PET-MAD, 10 runs (279 atoms): 1,314 to 1,644 s each on 16 vCPUs (AMD EPYC).", "r²SCAN relaxation of the stack in the DFT code, 10 runs (375 atoms): 294 to 731 s each on 16 vCPUs (Intel Xeon)."]}